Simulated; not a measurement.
{"formula": "Cu2MgSe2", "space_group": "Pnnm", "property": "band gap", "method": {"name": "HSE06, without phonons or spin–orbit coupling, but for the values that name the coupling", "program": "our DFT code", "known_error": "In our tests on 80 compounds of Cu or Ag, HSE06 missed the measured gap by 0.35 eV on average, and was usually too narrow."}, "values": {"band_gap_eV": 1.12, "gap_type": "direct", "valence_top_at": "Γ", "conduction_bottom_at": "Γ", "least_direct_gap_eV": 1.12, "band_gap_with_spin_orbit_eV": 1.08}, "structure": {"cell": {"a": 6.532, "b": 7.006, "c": 3.952}, "sites": [["Cu", "4g", 0.1183, 0.363, 0], ["Mg", "2a", 0, 0, 0], ["Se", "4g", 0.2654, 0.6831, 0]], "relaxed_in": "r²SCAN", "starting_structure": "a calculated one from the Alexandria database"}, "ground_state": {"method": "r²SCAN", "program": "our DFT code", "energy_above_hull_meV_per_atom": 79, "band_gap_eV": 0.54, "magnetic_order": "none"}, "repeats": [{"of": "relaxation and ground state", "report": ["VASP relaxed Cu₂MgSe₂ again in r²SCAN, from our DFT code's structure but with its own starting spins, with VASP's own PAW files and energies of the elements. Our DFT code's values are in brackets.", "It has space group Pnnm, with a = 6.524 Å (6.532 Å), b = 6.998 Å (7.006 Å), c = 3.949 Å (3.952 Å), and no atom shifted by more than 0.004 Å within the cell.", "Formation energy: −0.610 eV per atom (−0.606).", "Volume: 18.03 Å³ per atom (18.08).", "Gap in HSE06: 1.10 eV (1.12).", "Gap in r²SCAN: 0.54 eV (0.54).", "For the gap, VASP ran HSE06 on a coarse k-mesh. Its gap is corrected by the change in our DFT code's from that mesh to the ground state's, which is −0.03 eV."], "run_times": {"this_calculation": ["The learned potential PET-OMat, finite-difference Hessian to precondition DFT's relaxation (10 atoms): 9 s on 4 vCPUs (AMD EPYC).", "Our DFT code, HSE06 single point with band energies (10 atoms, 12 k-points, bands at 1 k-point): 8 s on 16 vCPUs (AMD EPYC)."]}}, {"of": "a study of the band edges with spin–orbit coupling", "report": ["VASP calculated the crystal again in r²SCAN with spin–orbit coupling, self-consistently and with no atom moved. VASP's levels were taken at the k-points of our DFT code's edges. The bands without the coupling are our DFT code's.", "Band gap with the coupling: 0.48 eV, direct, at Γ.", "Without the coupling, the valence edge at Γ has three levels within 67 meV. With it, the second pair of levels there lies 19 meV lower than the first, and the third 186 meV lower. The closest fit to one threefold level has a split-off energy of 170 meV. That doesn't count as a value, since without the coupling another level lies only 228 meV beyond them, and may be among those pairs.", "Without the coupling, the conduction edge isn't a threefold level that lies clear of the other bands, so it gets no split-off energy.", "The crystal has an inversion, which with time reversal keeps every level twofold, so no band's spins are split."]}], "notes_on_the_results": {"notes": ["The gap with spin–orbit coupling is HSE06's, less the 0.04 eV that the coupling takes from the gap in r²SCAN on this structure."]}, "run_times": {"this_property": ["Our DFT code, HSE06 single point with band energies (10 atoms, 108 k-points, bands at 3 k-points): 28 s on 16 vCPUs (AMD EPYC).", "Our DFT code, r²SCAN+SOC single point with band energies (10 atoms, 90 k-points, with a search for the band edges over many further k-points): 13 s on 16 vCPUs (AMD EPYC).", "Together these used 11 vCPU-minutes.", "Of these, the runs added for a study of the band edges with spin–orbit coupling (methods run: r²SCAN+SOC) used 3.5 vCPU-minutes.", "A calculation may also rest on runs that weren't added for it."]}}